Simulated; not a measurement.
{"formula": "Cs2CoS2", "space_group": "Ibam", "property": "band gap and magnetic moments under pressure", "method": {"name": "r²SCAN+rVV10, from cells of slightly less and more volume with the shape and atoms relaxed, at 0 K", "program": "dft", "known_error": "In our tests of r²SCAN on nine mostly stiff crystals without moments, the gap's dE/d ln V was on average 1.0 eV from the measured one and its dE/dP 7 meV per GPa, though a soft crystal's error per GPa can be many times that, and those tests say nothing of a magnet's slopes."}, "notes": ["The remaining notes are on the crystal's structure and ground state.", "Without a U, the gap in r²SCAN+rVV10 of a compound with moments on an open d shell can be several times too narrow.", "r²SCAN+rVV10 can choose the wrong magnetic order, or give one to a crystal that really has none."], "caution": "Some of these results are doubtful; see the notes after them.", "structure": {"cell": {"a": 7.165, "b": 13.72, "c": 6.248}, "sites": [["Cs", "8j", 0.163, 0.3493, 0], ["Co", "4a", 0, 0, 0.25], ["S", "8j", 0.1666, 0.0908, 0]], "relaxed_in": "r²SCAN+rVV10", "starting_structure": "a calculated one from the Materials Project"}, "values": {"gap_slope_with_pressure_meV_per_GPa": -40.9, "gap_slope_with_log_volume_eV": 1.04, "least_direct_gap_slope_with_log_volume_eV": 0.93, "log_moment_slope_with_log_volume": 0.18, "hydrostatic_bulk_modulus_GPa": 25.4}, "ground_state": {"method": "r²SCAN+rVV10", "program": "dft", "energy_above_hull_meV_per_atom": 0, "band_gap_eV": 1.48, "magnetic_order": "antiferromagnetic"}, "notes_on_the_results": {"notes": ["With 2% less and more volume (steps of 0.02 in ln V), and the shape and atoms relaxed, in the same magnetic order, the pressure changes by +0.54 and −0.48 GPa, which is a bulk modulus of 25.4 GPa. Each 1% of volume changes a by 0.46%, b by 0.32% and c by 0.21%.", "The r²SCAN+rVV10 gap changes by −22 meV when squeezed and by +20 meV when stretched, so dE/d ln V is 1.04 eV and dE/dP is −40.9 meV per GPa.", "The least direct gap changes by −19 meV when squeezed and by +18 meV when stretched, so its dE/d ln V is 0.93 eV and its dE/dP is −36.5 meV per GPa.", "The integral of the spin density's size, which is 0.52 μB per atom, changes by −0.37% when squeezed and by +0.35% when stretched, so d ln m/d ln V is 0.18.", "A slope of under 1 eV in the volume is within the method's error, so even its sign is unsure."]}, "run_times": {"this_property": ["r²SCAN+rVV10 relaxation in a fixed cell, 6 runs (20 atoms, 64 k-points, spin-polarised): from 21 s (1 step) to 40 s (4 steps) on 16 vCPUs (AMD EPYC), summing to 3.3 min.", "r²SCAN+rVV10 single point with band energies, 3 runs (20 atoms, 64 k-points, bands at 36 k-points, spin-polarised): 26 to 34 s each on 16 vCPUs (AMD EPYC), summing to 93 s.", "Together these used 78 vCPU-minutes."]}}